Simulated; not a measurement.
{"formula": "InGa2Cl7", "space_group": "Pna2_1", "property": "spin–orbit splittings at the band edges", "method": {"name": "r²SCAN with spin–orbit coupling", "program": "dft", "known_error": "In our tests on 11 semiconductors with no atom heavier than tellurium, r²SCAN's split-off energies were typically 5% under the measured ones (in Carrier and Wei, arXiv:cond-mat/0403409), while its gaps are usually too narrow, and its spin splittings have had only one test against measurement (Sakano et al., arXiv:1205.3005)."}, "notes": ["The bands, and so the gap, were made self-consistent with spin–orbit coupling, with no atom moved.", "Coordinates of k are in the reciprocal axes of the conventional cell.", "The remaining notes are on the crystal's structure and ground state.", "The gap of a halide in r²SCAN+rVV10 is typically 25 to 35% too narrow, by our tests."], "values": {"r²SCAN_gap_without_the_coupling_eV": 3.93, "r²SCAN_gap_with_the_coupling_eV": 3.92, "valence_top_at": "Γ", "conduction_bottom_at": "near k = (0, 0.21, 0)", "valence_spin_splitting_meV": 0, "valence_spin_splitting_coefficient_α_eV_Å": "under 0.05", "conduction_spin_splitting_meV": 25}, "structure": {"cell": {"a": 11.675, "b": 8.744, "c": 10.622}, "sites": [["In", "4a", 0.1127, 0.1311, 0], ["Ga", "4a", 0.1108, 0.621, 0.1334], ["Ga", "4a", 0.1769, 0.0725, 0.3758], ["Cl", "4a", 0.0036, 0.8083, 0.1933], ["Cl", "4a", 0.0151, 0.171, 0.3217], ["Cl", "4a", 0.0242, 0.4652, 0.0072], ["Cl", "4a", 0.1616, 0.8674, 0.4906], ["Cl", "4a", 0.2089, 0.5114, 0.2787], ["Cl", "4a", 0.2044, 0.5497, 0.7221], ["Cl", "4a", 0.2441, 0.7492, 0.0107]], "relaxed_in": "r²SCAN+rVV10", "starting_structure": "a calculated one from the Materials Project"}, "ground_state": {"method": "r²SCAN+rVV10", "program": "dft", "energy_above_hull_meV_per_atom": 0, "magnetic_order": "none"}, "notes_on_the_results": {"notes": ["Without the coupling, neither edge is a threefold level that lies clear of the other bands, so no split-off energy is given.", "Spins at the valence edge: the band's two branches lie within 1 meV of each other. Near Γ they have no splitting that is linear in k, or one with a coefficient under 0.05 eV Å. The fit gives about 0.005, which is too small to be resolved here.", "Spins at the conduction edge: the band's two branches lie 25 meV apart. The edge lies 0.150 Å⁻¹ from Γ, where time reversal makes them meet, and 20 meV lower than the band there. The mean of the two branches is lower at the edge too, and without the coupling the edge already lies 0.12 Å⁻¹ from Γ. So it has been moved by something besides the splitting, and no linear coefficient describes it. Close to Γ the band's branches part by 2αk, with α of 0.11 eV Å along [0 1 0], 0.07 along [1 0 0], and next to nothing at right angles to both, which doesn't count as the edge's."]}, "run_times": {"this_property": ["r²SCAN single point (40 atoms, 12 k-points): 36 s on 4 vCPUs (AMD EPYC).", "r²SCAN single point (40 atoms, 54 k-points): 39 s on 16 vCPUs (AMD EPYC).", "r²SCAN single point with band energies, 2 runs (40 atoms, 12 k-points): 18 s (bands at 4 k-points) and 43 s (bands at 46 k-points) on 16 vCPUs (AMD EPYC).", "r²SCAN+SOC single point with band energies (40 atoms, 12 k-points, with a search for the band edges over many further k-points): 7.6 min on 16 vCPUs (AMD EPYC).", "Together these used 2.5 vCPU-hours."]}}